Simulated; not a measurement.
{"material": "amorphous Sb₄₇S₃₇Te₁₆", "family": "selector and phase-change alloys", "design": {"base": "Sb", "second": "S", "second_percent": 37, "third": "Te", "third_percent": 16, "fourth": null, "fourth_percent": 0}, "nominal_atomic_percent": {"S": 37.0, "Sb": 47.0, "Te": 16.0}, "method": "One cell of this glass, which learned potentials quenched from the melt and DFT then relaxed. One cell's values scatter about the glass's. The melts were cooled under a load, which was chosen to bring six trial glasses near their measured densities. So fast a quench leaves more disorder than a real glass has, and the composition may really crystallise or unmix. VASP then calculated the cells in r²SCAN+rVV10 at one k-point, without spin. A cell counts as relaxed if no force is over 0.15 eV/Å. A learned potential proposes how the ions follow a strain or a field, and directions in which it slides are pinned. That can leave one cell's modulus a fifth too high. The moduli are Voigt's averages, an upper bound. Neighbours are counted within 0.4 Å of the sum of their covalent radii but not across four-membered rings, and their means are over the atoms. The mean bond length averages each kind of bond's median. The formation energy is from the elements' crystals and molecules, whose runs had their own cutoff and k-meshes, with no correction. The electrons' responses are plain r²SCAN's. The spectrum is of independent electrons on a finer mesh, with the empty bands raised by HSE06's shift. Tauc's line is fitted where α is 100,000 to 400,000 per cm. The index is at 1550 nm, from that spectrum alone. The index leaves out the defects' absorption, below the Tauc gap or under 0.25 eV in r²SCAN. A nearly gapless cell's index can be a fifth from the others'.", "check_against_measurements": {"summary": "Against measurements on chalcogenide films and glasses, this method's mean error, and its root-mean-square error in a change, were: density 3% low and 4% (32 cases, and 1 with no value); Young's modulus 14% low and 20% (32 cases); index 7% high and 11% (18 cases); dielectric constant κ 4% high and 24% (8 cases, and 2 with no value); Tauc gap 22% low and 29% (27 cases). Over amorphous materials of all sorts, they were 1% high and 2% for 50 bond lengths, and 1% high and 13% for 53 coordination numbers. Between like materials the Tauc gap did no better than predicting no change. There were too few cases to judge dielectric constant κ. No formation energy or thermal conductivity was compared.", "properties": {"density": {"bar": "met", "least_change_taken_as_resolved": "10%"}, "Young's modulus": {"bar": "missed, with an error in a change of 20%, against a bar of 13% and 44% for predicting no change", "least_change_taken_as_resolved": "22%"}, "refractive index": {"bar": "missed, with an error in a change of 11%, against a bar of 3.5% and 22% for predicting no change", "least_change_taken_as_resolved": "13%"}, "mean bond length": {"bar": "missed, with an error in a change of 2.7% among films, against a bar of 2% and 22% for predicting no change", "least_change_taken_as_resolved": "4%"}, "mean coordination number": {"bar": "missed, with an error in a change of 13% (15% among films), against a bar of 10% and 69% for predicting no change", "least_change_taken_as_resolved": "17%"}}, "failed": {"Tauc gap, between like materials": "an error in a change of 29%, against a bar of 9% and 24% for predicting no change"}}, "atoms_in_the_cell": {"S": 38, "Sb": 48, "Te": 16}, "density_g_per_cm3": 4.924, "youngs_modulus_gpa": 19.519, "mean_coordination": 2.588, "mean_bond_length_angstrom": 2.66, "formation_energy_ev_per_atom": -0.103, "bulk_modulus_gpa": 17.467, "shear_modulus_gpa": 7.429, "failures": [], "structure_from_the_learned_potential": {"cubic_cell_side_angstrom": 14.45, "positions_angstrom": {"S": [[1.396, 5.866, 0.104], [3.468, 11.224, 13.76], [12.475, 4.99, 14.042], [4.384, 7.723, 11.386], [9.019, 12.067, 3.526], [3.154, 8.089, 7.724], [11.431, 2.772, 8.769], [4.84, 6.714, 0.946], [1.813, 1.721, 6.369], [10.999, 5.437, 6.308], [0.658, 3.111, 9.534], [7.135, 12.114, 14.303], [8.228, 2.37, 10.375], [11.41, 10.31, 1.145], [7.742, 13.153, 10.709], [6.674, 0.702, 5.244], [5.837, 6.072, 5.999], [0.553, 12.567, 12.186], [9.988, 10.143, 12.524], [11.976, 9.248, 7.27], [8.118, 7.741, 0.102], [13.357, 2.83, 5.867], [11.282, 13.386, 13.34], [13.221, 8.098, 4.586], [12.426, 1.94, 11.98], [9.427, 5.235, 12.088], [11.23, 0.321, 4.416], [7.351, 4.305, 0.209], [12.189, 1.387, 1.221], [6.469, 5.156, 9.954], [5.705, 0.539, 12.543], [8.081, 3.656, 6.977], [9.117, 0.082, 7.655], [12.704, 5.451, 10.659], [7.726, 8.373, 11.012], [5.88, 3.674, 3.274], [14.442, 8.979, 1.075], [1.001, 2.476, 0.269]], "Sb": [[10.457, 10.925, 5.403], [4.759, 8.263, 5.684], [7.892, 2.433, 4.026], [10.139, 0.908, 9.77], [8.783, 4.602, 9.417], [6.012, 7.702, 9.369], [11.532, 13.484, 6.504], [2.931, 11.204, 2.451], [4.706, 3.983, 5.447], [4.825, 13.351, 2.18], [9.657, 10.715, 10.09], [2.039, 1.514, 10.9], [14.093, 2.526, 2.309], [2.759, 0.485, 0.481], [2.465, 6.25, 11.079], [13.785, 10.545, 8.302], [7.151, 6.202, 1.826], [2.05, 8.242, 14.407], [11.024, 13.293, 2.468], [13.25, 5.351, 5.329], [12.787, 11.131, 3.453], [7.914, 14.059, 12.983], [10.772, 2.954, 6.377], [7.207, 6.41, 12.566], [13.32, 0.357, 13.681], [2.676, 5.695, 8.148], [2.623, 7.629, 3.808], [3.476, 0.217, 7.388], [9.588, 3.17, 0.369], [3.419, 4.684, 0.811], [5.343, 12.459, 10.813], [11.157, 6.996, 1.538], [8.786, 10.116, 1.781], [7.094, 1.49, 7.586], [0.929, 8.584, 5.964], [14.26, 1.452, 7.825], [13.89, 3.93, 12.232], [10.613, 8.202, 9.102], [0.63, 0.159, 3.762], [3.281, 1.057, 3.236], [11.489, 6.599, 12.454], [7.904, 10.864, 7.131], [5.764, 10.529, 12.968], [12.134, 11.071, 13.235], [6.005, 11.792, 4.628], [13.935, 6.99, 2.475], [2.264, 11.094, 11.589], [5.207, 1.912, 0.03]], "Te": [[8.451, 8.085, 7.252], [1.624, 13.593, 9.228], [9.676, 8.184, 3.645], [10.39, 4.489, 2.73], [0.441, 12.673, 1.698], [12.104, 12.188, 9.918], [5.304, 10.719, 8.621], [14.407, 6.444, 7.723], [3.21, 11.373, 5.346], [0.694, 8.537, 11.826], [4.077, 3.81, 12.607], [8.328, 0.913, 1.668], [2.287, 4.873, 4.239], [5.941, 9.594, 2.878], [14.167, 12.306, 6.018], [4.375, 1.961, 9.444]]}}, "structure_relaxed_by_dft": {"cubic_cell_side_angstrom": 14.534, "positions_angstrom": {"S": [[1.413, 5.908, 0.081], [3.493, 11.175, 13.863], [12.592, 5.131, 14.09], [4.431, 7.791, 11.459], [9.063, 12.232, 3.431], [3.043, 8.137, 7.825], [11.496, 2.682, 8.858], [4.869, 6.706, 0.857], [1.837, 1.64, 6.475], [10.974, 5.324, 6.258], [0.765, 3.099, 9.641], [7.084, 12.185, 0.02], [8.25, 2.443, 10.457], [11.478, 10.356, 1.108], [7.876, 13.11, 10.951], [6.693, 0.831, 5.253], [5.643, 6.001, 6.241], [0.579, 12.521, 12.296], [10.154, 10.166, 12.585], [11.991, 9.42, 7.125], [8.135, 7.805, 0.095], [13.471, 2.81, 6.026], [11.478, 13.403, 13.349], [13.264, 8.024, 4.573], [12.579, 1.94, 12.047], [9.492, 5.349, 12.149], [11.309, 0.32, 4.321], [7.341, 4.333, 0.091], [12.167, 1.355, 1.117], [6.569, 5.263, 9.988], [5.99, 0.627, 12.657], [8.185, 3.689, 7.043], [9.043, 0.079, 7.745], [12.735, 5.353, 10.676], [7.747, 8.508, 11.091], [5.949, 3.806, 3.303], [0.042, 9.014, 1.143], [0.813, 2.622, 0.144]], "Sb": [[10.447, 11.088, 5.388], [4.714, 8.25, 5.822], [7.978, 2.552, 4.062], [10.095, 0.892, 9.855], [8.873, 4.625, 9.454], [6.053, 7.779, 9.437], [11.554, 13.607, 6.439], [2.997, 11.253, 2.657], [4.63, 3.952, 5.396], [4.728, 13.541, 2.287], [9.821, 10.708, 10.175], [2.104, 1.471, 11.027], [13.997, 2.666, 2.15], [2.865, 0.294, 0.448], [2.569, 6.251, 11.168], [13.895, 10.611, 8.178], [7.203, 6.18, 1.764], [2.093, 8.268, 14.504], [11.139, 13.361, 2.342], [13.294, 5.469, 5.416], [12.88, 11.208, 3.391], [8.078, 14.036, 13.221], [10.922, 2.834, 6.444], [7.264, 6.496, 12.611], [13.468, 0.373, 13.733], [2.701, 5.739, 8.259], [2.674, 7.792, 3.828], [3.509, 0.138, 7.493], [9.591, 3.21, 0.256], [3.422, 4.698, 0.811], [5.447, 12.513, 11.026], [11.126, 7.261, 1.388], [8.727, 10.251, 1.817], [7.08, 1.584, 7.604], [0.89, 8.506, 6.044], [14.387, 1.453, 7.951], [14.017, 3.955, 12.37], [10.754, 8.242, 8.942], [0.476, 0.312, 3.714], [3.112, 1.192, 3.166], [11.622, 6.647, 12.405], [7.968, 10.981, 7.241], [5.835, 10.53, 13.174], [12.311, 11.075, 13.345], [6.233, 11.829, 4.903], [13.873, 6.991, 2.371], [2.326, 11.11, 11.662], [5.214, 1.874, 0.061]], "Te": [[8.471, 8.163, 7.236], [1.7, 13.589, 9.368], [9.696, 8.224, 3.613], [10.337, 4.677, 2.549], [0.487, 12.707, 1.826], [12.168, 12.249, 9.815], [5.329, 10.838, 8.799], [14.362, 6.364, 7.885], [3.37, 11.367, 5.506], [0.753, 8.521, 11.913], [4.076, 3.762, 12.655], [8.367, 1.024, 1.717], [2.292, 5.003, 4.156], [6.035, 9.714, 3.08], [14.216, 12.417, 5.949], [4.445, 1.873, 9.558]]}}, "run_times": ["melt and quench on a learned NEP in LAMMPS, and an anneal on PET-MAD-S 1.6, 6 runs (98 to 102 atoms): 748 to 1,058 s each on 4 vCPUs (AMD EPYC, Intel Xeon).", "r²SCAN+rVV10 relaxation in VASP, 6 runs (98 to 102 atoms): 539 to 2,358 s each on 16 vCPUs (AMD EPYC, Intel Xeon).", "r²SCAN response to a field in VASP, with no result: 7,113 s on 16 vCPUs (AMD EPYC).", "r²SCAN+rVV10 elastic constants in VASP, 6 runs (98 to 102 atoms): 625 to 1,442 s each on 16 vCPUs (AMD EPYC, Intel Xeon).", "HSE06 levels in VASP, 4 runs (98 to 102 atoms): 174 to 241 s each on 16 vCPUs (AMD EPYC, Intel Xeon).", "r²SCAN optical spectrum in VASP, 4 runs (98 to 102 atoms): 667 to 800 s each on 16 vCPUs (AMD EPYC, Intel Xeon).", "r²SCAN response to a field in VASP, 3 runs (98 to 102 atoms): 2,632 to 14,976 s each on 16 vCPUs (AMD EPYC, Intel Xeon).", "r²SCAN+rVV10 force constants in VASP (102 atoms): 779 s on 16 vCPUs (AMD EPYC)."]}